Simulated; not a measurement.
{"formula": "Ba2TiSi2O8", "space_group": "P4bm", "property": "point defect", "of": {"defect": "Tb on Ba's site"}, "method": {"name": "r²SCAN supercell at one k-point, searched from several starting structures in PBEsol, corrected for its size, and set against HSE06's band edges, with the 4f electrons of Tb held in the core, as many as Tb³⁺ has", "program": "VASP 6.6.1, with our DFT code for the band edges and the permittivity, and pydefect 0.10.1 for the correction", "known_error": "This sort of defect wasn't checked systematically, but donors' levels deeper than 0.1 eV were 0.4 eV from measured ones on average, and anion vacancies' 0.6 eV; any level at which the 4f shell of Tb gains or loses an electron is missing, and so is any charge that needs one; formation energies were 0.5 eV off for Schottky and Frenkel pairs, nearly all in halides, and a like calculation of neutral oxygen vacancies was 0.8 eV off."}, "notes": ["Charges from +1 to −1 were calculated, in a supercell of 52 atoms whose images lie 10.0 Å apart. There, at one mean-value k-point, away from Γ, VASP relaxed eleven defect structures with PBEsol, and then, with r²SCAN, the best at each charge that the defect held. A relaxation stops, often at its first step in the second functional, once it is predicted to gain under 4 meV more in the first or 8 meV in the second, and that gain is counted. One that runs out of steps may have up to 50 meV left. The size correction (after Kumagai and Oba) uses a static permittivity of 8.1 to 16.4 by axis.", "The competing phases have Tb only as trivalent, so a real phase with another valence could raise the defect's least cost.", "Only the nearest neighbours are listed, so longer bonds may be left out. In such a compound of Ti, HSE06's gap may be too wide as well as too narrow, and the levels' depths err with it. The edges' error also passes into the formation energies of charged states, and of those with a shallow or localised carrier.", "The remaining notes are on the crystal's structure and ground state.", "In a wide-gap oxide of Ti, V, Nb, Ta, Mo or W, the gap in r²SCAN is typically 0 to 15% below the measured edge of absorption, by our tests."], "caution": "Some of these results are doubtful; see the notes after them.", "structure": {"cell": {"a": 8.552, "c": 5.214}, "sites": [["Ba", "4c", 0.1731, 0.6731, 0], ["Ti", "2a", 0, 0, 0.4596], ["Si", "4c", 0.3719, 0.8719, 0.4831], ["O", "2a", 0, 0, 0.7833], ["O", "2b", 0.5, 0, 0.3673], ["O", "4c", 0.3736, 0.8736, 0.7884], ["O", "8d", 0.0772, 0.2073, 0.3518]], "relaxed_in": "r²SCAN", "starting_structure": "a measured one from the Crystallography Open Database"}, "values": {"host_band_gap_eV": 5.85, "stable_charges": [1, 0], "further_charges_may_be_stable": true, "transition_levels": [{"charges": "+1/0", "above_valence_band_eV": null, "below_conduction_band_eV": null}], "formation_energy_with_fermi_level_at_valence_band_top_eV": {"+1": -3.26, "0": null}, "formation_energy_with_fermi_level_in_mid_gap_eV": -0.33, "growth_for_these_energies": {"favours_the_defect": "most", "chemical_potentials_from_elements_at_0_K_eV": {"Tb": -3.42, "Ba": -2.64}, "in_equilibrium_with": ["solid TiSi from the Materials Project", "solid Ba₂Ti₁₃O₂₂ from the Materials Project", "solid Tb₂Si₂O₇ from the Materials Project"]}, "unpaired_electrons_outside_4f_shells": {"+1": 0, "0": 1}}, "ground_state": {"method": "r²SCAN", "program": "our DFT code", "energy_above_hull_meV_per_atom": 0, "magnetic_order": "none"}, "notes_on_the_results": {"notes": ["Aligned by the mean electrostatic potential, HSE06's valence-band top lies 0.80 eV below r²SCAN's, and its conduction-band bottom 0.70 eV above r²SCAN's, whose gap is 4.36 eV with the supercell's settings. Unless it is said below, a deep level stays put while those edges move, so its depth changes by that edge's shift.", "It isn't clear whether one of its orbitals shifts with a band edge from r²SCAN to HSE06, which leaves its donor level (between 0.29 and 0.99 eV below the conduction-band bottom) unsettled.", "At a charge of +1, it has 7 O at 2.31 to 2.91 Å, where Ba had 8 O at 2.66 to 3.00 Å (of which 2 O are now 3.15 to 4.02 Å away), and lies 0.7 Å off the site. At a charge of 0, with one unpaired electron and 61% of the atoms' spin on one Ti, it has 7 O at 2.28 to 2.93 Å, where Ba had 8 O at 2.66 to 3.00 Å (of which 2 O are now 3.19 to 4.07 Å away), and lies 0.7 Å off the site.", "At a charge of 0 the defect can capture a hole from the valence-band top, which frees 4.86 eV. Its luminescence isn't settled, since its level (+1/0) turns on whether one of its orbitals moves with a band edge, which is in doubt, so these numbers are only for information. The atoms then move, by 1.7 amu^½ Å in mass-weighted distance, and give 0.70 eV to phonons, so the emission peaks at 4.16 eV. Of that relaxation, 0.37 eV is the correction for the cell's size, mostly for the ions' polarisation beyond it. The motion and its forces are only those within the cell. By the forces that set off that motion, the phonons' mean energy is 84 meV, and so the Huang–Rhys factor is 8.3. That makes the band 0.57 eV wide at half its height in the cold, and 0.60 eV at 300 K. The two states' parabolas cross 6.1 eV up, which is the classical barrier to capture without light. Any error in HSE06's gap passes into these energies.", "At a charge of +1 and −1 at least one starting structure didn't settle, or rearranged the whole cell, and is left out. The 4f electrons of Tb are held in the core, so any band edge, level or trapping that they would bring is left out. At a charge of −1 the extra electrons spread widely from each of the search's usual starting structures that settled in PBEsol, whose conduction band lies too low. A DX centre isn't ruled out.", "These numbers aren't settled, and are only for information. With the Fermi level at the valence-band top, the formation energy came out at 1.60 eV at a charge of 0. Counted from the valence-band top, the runs put the level (+1/0) at 4.86 eV.", "With the Fermi level at the valence-band top, the formation energy is 8.81 eV at a charge of −1. By these runs that charge is never stable, and in a larger cell the defect may not keep it.", "O₂ is taken as no richer than at 1000 K and 1 bar, and all else is at 0 K. With the Fermi level less than 3.26 eV above the valence-band top its energy is below zero, so it would form until it had pushed the Fermi level back."]}, "run_times": {"this_property": ["Our DFT code, r²SCAN single point (26 atoms, 24 k-points): 9 s on 4 vCPUs (Intel Xeon 6975P-C).", "Our DFT code, HSE06 single point with band energies (26 atoms, 16 k-points, bands at 5 k-points): 2.0 min on 16 vCPUs (AMD EPYC).", "Our DFT code, r²SCAN single point with band energies (26 atoms, 54 k-points, bands at 4 k-points): 25 s on 4 vCPUs (Intel Xeon 6975P-C).", "Our DFT code, r²SCAN DFPT Γ-point phonons, permittivity and Born charges with their ground state (26 atoms, 24 k-points, further k-points of its own for the field's response): 98 s on 16 vCPUs (AMD EPYC).", "pydefect, finite-size charge corrections, 12 runs: 2 to 3 s each on 4 vCPUs (AMD EPYC), summing to 26 s.", "Its runs, timed or not, include those on the perfect crystal, and any on an element, but not those behind its hull of competing phases."]}}